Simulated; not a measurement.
{"material": "amorphous SiO₂/largely crystalline HfO₂ with an oxide layer of 50% Ce and 50% Y", "family": "dipole layers between amorphous silica and largely crystalline hafnia", "design": {"dopant": "Y", "codopant": "Ce", "share": 50}, "added_cations_1e14_per_cm2": {"Ce": 3.63, "Y": 3.63}, "method": "Learned potentials made this structure. NEP89 quenched the two films, and PET-MAD relaxed them, and then, with every mass set to 25 u, melted the middle of the stack at 5000 K, held it at 3200 K for 4.5 ps, cooled it to 1400 K in 9 ps and then to 100 K, and relaxed it. r²SCAN at 500 eV (PAW, Γ point, dipole correction) then relaxed it for up to 12 steps, towards 0.12 eV/Å. Atoms tagged 0 stayed where the potentials put them, and those tagged 2 moved as one body. The undoped stacks' and crystalline oxides' values were calculated beforehand in the DFT code, with the same PAW files. A threshold shift is the vacuum step of a blank, which is the same stack with a layer of HfO₂, less this stack's.", "check_against_measurements": "This method missed its check: for six elements, differences between mean shifts were 0.32 V off, where 0.25 was allowed and predicting no change gives 0.44. That supports a large change's direction, and not its size. The other quantities are unchecked. No measured shift was compared for Ce. Measured with Y alone, in other stacks: −0.14 V for 0.1 nm of its oxide, and −0.22 V for 0.7 nm (Zheng et al., IEEE Transactions on Electron Devices, 2022).", "limits": "There is no silicon channel, gate metal or fixed charge, and the layer was put at the interface by hand. The potentials have no explicit long-range electrostatics. PET-MAD's energies favour large dipoles more than r²SCAN's do, so it probably exaggerates differences between layers. The slab's free faces can set its gap. The melt's height is fixed by an assumed volume for each oxide, which the added thickness mostly repeats.", "note": "This is one small glass. Its step scatters from glass to glass by 0.6 to 1.2 V, depending on the layer, so only the mean of many is a prediction. A state's shares are as the DFT code divides it among the atoms, and another division would give other shares.", "zero_of_the_shifts": "The blank only adds HfO₂ to HfO₂, which should shift nothing, yet its vacuum step lies 0.26 ± 0.05 V from that of the stack with no layer, for an unknown cause. So the zero of these shifts is unsure by about that much, and those from the blank were mostly more negative than the measured ones.", "threshold_shift_of_all_cells_V": {"mean": -0.413, "standard_error": 0.062, "cells": 125, "mean_from_the_stack_with_no_layer": -0.145}, "r2SCAN": {"vacuum_step_hafnia_less_silica_eV": -1.137, "slab_gap_eV": 1.547, "highest_filled_state_shares": {"Si": 0.01, "O": 0.94, "Hf": 0.04, "Y": 0.01, "Ce": 0.01}, "lowest_empty_state_shares": {"Si": 0.0, "O": 0.06, "Hf": 0.0, "Y": 0.0, "Ce": 0.94}, "threshold_shift_V": -0.13, "largest_force_left_eV_per_angstrom": 0.102, "dopants": {"Ce": {"effective_coordination_number": 3.63, "oxygen_bond_angstrom": 2.097, "share_of_its_oxygens_on_Si": 0.38, "share_of_its_oxygens_on_Hf": 0.56}, "Y": {"effective_coordination_number": 5.02, "oxygen_bond_angstrom": 2.236, "share_of_its_oxygens_on_Si": 0.45, "share_of_its_oxygens_on_Hf": 0.55}}, "Si_O_Si_bridges": 42, "oxygens_on_one_Si": 13, "O_O_bonds": 0}, "structure_from_the_learned_potentials": {"cell_angstrom": [10.5, 10.5, 29.0], "elements": "Si O Si O O O O O O Si O O Si O O O Si O O O Si O O O Si O O O O O Si O Si Si Si Si Si Si O O O O O Si Si O O O Si O O Si O Si Si O O Si O Si O O O O Si O O O O O Si O O O O Hf O O O O Hf O O Hf O Hf Hf O O O O O Hf O Hf O Hf O Hf Hf Hf O Hf O Hf O Hf O Hf O O Hf O O Hf O Hf O O O O O O Hf Hf Hf Hf O O O O Hf O O O O O O O O O Hf O O O Y Ce Ce Y O Y O O O Ce Ce O O O O O Y O O O O", "tags": "1101011001111011100000001111101011110001110010010010100110011011100100011222211212221212111121121112121222112221121122111211122112222222111122121111111111111111111111", "positions_angstrom": [[10.165, 9.174, 15.577], [7.697, 1.315, 12.522], [9.562, 9.841, 6.309], [1.163, 5.299, 15.441], [8.583, 8.67, 5.701], [8.189, 3.896, 12.341], [2.086, 1.868, 14.255], [3.155, 3.699, 7.864], [9.185, 4.072, 5.605], [2.234, 2.97, 11.179], [2.573, 10.326, 9.973], [3.02, 7.814, 9.885], [6.511, 8.741, 9.232], [2.905, 9.26, 7.597], [3.03, 9.365, 12.385], [5.358, 3.312, 9.383], [3.382, 9.164, 9.121], [1.441, 1.63, 7.3], [7.373, 2.01, 5.784], [2.531, 6.176, 7.314], [7.741, 3.559, 6.235], [5.068, 5.57, 7.594], [2.299, 7.861, 5.374], [6.284, 1.317, 8.055], [2.41, 0.091, 11.579], [1.621, 3.005, 9.686], [0.143, 7.657, 15.151], [5.618, 3.041, 11.908], [9.422, 8.96, 17.034], [8.574, 0.166, 7.326], [6.45, 6.644, 11.564], [7.752, 3.458, 7.891], [5.735, 6.257, 14.377], [6.733, 2.642, 8.883], [4.815, 4.199, 10.65], [7.201, 2.688, 11.828], [7.122, 0.737, 6.799], [2.515, 6.272, 5.697], [0.587, 4.054, 7.32], [3.419, 4.023, 11.643], [0.883, 0.495, 12.29], [3.806, 5.315, 9.758], [2.121, 0.061, 5.396], [1.067, 1.28, 5.731], [8.266, 5.298, 13.121], [4.037, 5.784, 5.22], [10.129, 0.573, 5.397], [7.972, 6.57, 12.132], [3.575, 5.255, 8.149], [0.416, 9.106, 6.821], [6.024, 5.227, 11.007], [7.108, 8.424, 6.4], [5.834, 3.937, 18.179], [5.492, 5.781, 6.034], [1.964, 9.177, 6.271], [5.024, 9.34, 8.966], [2.435, 9.153, 18.322], [1.657, 3.068, 8.036], [7.347, 8.009, 7.96], [0.782, 1.881, 13.282], [6.204, 7.693, 10.431], [6.373, 9.893, 6.241], [5.38, 6.914, 12.819], [0.994, 3.12, 12.216], [0.571, 6.336, 14.318], [0.985, 2.749, 5.022], [1.237, 5.369, 5.149], [1.49, 6.6, 13.058], [6.233, 7.219, 5.768], [6.572, 4.59, 5.708], [0.334, 4.105, 5.719], [7.52, 9.787, 9.898], [7.598, 6.678, 20.26], [2.339, 8.095, 22.158], [0.576, 3.161, 23.973], [4.088, 6.981, 22.444], [5.833, 5.575, 21.959], [0.574, 6.69, 20.272], [5.86, 1.431, 18.284], [7.592, 0.354, 23.909], [5.901, 5.278, 19.83], [4.084, 3.165, 23.971], [0.582, 0.352, 23.915], [4.081, 1.73, 22.446], [2.415, 1.324, 18.263], [0.588, 6.978, 22.451], [9.298, 0.169, 19.908], [7.579, 3.164, 23.969], [8.027, 2.627, 16.364], [9.956, 2.18, 14.134], [9.518, 4.005, 18.096], [9.356, 1.466, 18.448], [9.33, 4.314, 23.546], [6.793, 10.05, 15.741], [4.181, 2.749, 18.524], [2.326, 0.318, 21.961], [9.351, 5.358, 19.813], [0.406, 9.493, 19.81], [5.816, 0.095, 19.781], [2.33, 4.313, 23.546], [2.324, 5.252, 19.921], [5.831, 2.846, 22.151], [7.579, 2.701, 18.402], [4.08, 5.605, 23.912], [0.578, 1.728, 22.444], [4.094, 8.413, 23.973], [5.018, 9.136, 15.992], [4.139, 4.154, 20.049], [5.833, 4.315, 23.54], [7.587, 8.414, 23.97], [5.838, 8.098, 22.149], [0.601, 2.717, 18.661], [0.761, 2.489, 16.625], [9.331, 5.574, 21.965], [2.351, 10.495, 19.84], [6.017, 2.21, 14.506], [9.341, 9.566, 23.542], [9.341, 8.096, 22.157], [4.092, 1.453, 20.229], [0.563, 4.161, 20.123], [7.662, 4.143, 19.901], [0.592, 8.411, 23.978], [3.688, 2.939, 16.318], [2.214, 1.073, 16.183], [3.986, 7.885, 18.656], [7.583, 1.73, 22.44], [5.84, 9.563, 23.541], [7.515, 1.449, 20.297], [5.744, 6.633, 18.336], [5.835, 0.321, 21.959], [7.579, 5.606, 23.918], [7.587, 6.981, 22.445], [4.084, 0.354, 23.914], [2.329, 2.842, 22.161], [9.336, 0.321, 21.954], [2.324, 5.57, 21.963], [0.677, 1.452, 20.315], [9.658, 5.462, 13.942], [4.036, 6.672, 20.329], [4.152, 9.412, 20.127], [0.582, 5.603, 23.923], [2.339, 9.564, 23.546], [10.202, 0.881, 9.682], [9.33, 2.848, 22.152], [2.377, 6.476, 18.304], [0.615, 7.919, 18.345], [7.546, 7.867, 18.055], [4.288, 2.828, 14.107], [3.148, 7.276, 11.878], [3.875, 0.158, 15.536], [3.084, 5.327, 16.484], [5.49, 9.222, 17.966], [7.656, 9.488, 19.538], [3.822, 7.576, 16.543], [7.901, 0.985, 14.864], [9.099, 0.224, 10.924], [3.056, 1.608, 11.643], [9.261, 6.604, 18.198], [6.128, 7.506, 15.274], [9.291, 9.836, 14.415], [7.056, 5.299, 14.204], [9.829, 3.784, 15.834], [0.979, 10.061, 15.914], [7.602, 2.354, 10.248], [4.486, 5.278, 14.703], [2.372, 3.928, 18.304]]}, "structure_after_r2SCAN": {"cell_angstrom": [10.5, 10.5, 29.0], "elements": "Si O Si O O O O O O Si O O Si O O O Si O O O Si O O O Si O O O O O Si O Si Si Si Si Si Si O O O O O Si Si O O O Si O O Si O Si Si O O Si O Si O O O O Si O O O O O Si O O O O Hf O O O O Hf O O Hf O Hf Hf O O O O O Hf O Hf O Hf O Hf Hf Hf O Hf O Hf O Hf O Hf O O Hf O O Hf O Hf O O O O O O Hf Hf Hf Hf O O O O Hf O O O O O O O O O Hf O O O Y Ce Ce Y O Y O O O Ce Ce O O O O O Y O O O O", "tags": "1101011001111011100000001111101011110001110010010010100110011011100100011222211212221212111121121112121222112221121122111211122112222222111122121111111111111111111111", "positions_angstrom": [[10.249, 8.914, 15.458], [7.763, 1.17, 12.433], [9.562, 9.841, 6.309], [1.312, 5.037, 15.297], [8.583, 8.67, 5.701], [8.311, 3.723, 12.291], [2.172, 1.642, 14.17], [3.155, 3.699, 7.864], [9.185, 4.072, 5.605], [2.3, 2.865, 11.155], [2.592, 10.258, 9.934], [2.973, 7.735, 9.803], [6.538, 8.712, 9.25], [2.905, 9.26, 7.597], [3.131, 9.239, 12.305], [5.323, 3.212, 9.37], [3.396, 9.097, 9.098], [1.441, 1.63, 7.3], [7.373, 2.01, 5.784], [2.531, 6.176, 7.314], [7.741, 3.559, 6.235], [5.068, 5.57, 7.594], [2.299, 7.861, 5.374], [6.284, 1.317, 8.055], [2.484, -0.025, 11.534], [1.649, 2.97, 9.684], [0.284, 7.399, 15.106], [5.7, 2.99, 11.924], [9.513, 8.717, 16.919], [8.574, 0.166, 7.326], [6.547, 6.504, 11.493], [7.752, 3.458, 7.891], [5.823, 6.025, 14.285], [6.737, 2.628, 8.872], [4.854, 4.138, 10.62], [7.262, 2.565, 11.793], [7.122, 0.737, 6.799], [2.515, 6.272, 5.697], [0.587, 4.054, 7.32], [3.483, 3.919, 11.611], [0.95, 0.348, 12.2], [3.841, 5.296, 9.769], [2.121, 0.061, 5.396], [1.067, 1.28, 5.731], [8.366, 5.127, 13.057], [4.037, 5.784, 5.22], [10.129, 0.573, 5.397], [8.061, 6.397, 12.078], [3.575, 5.255, 8.149], [0.416, 9.106, 6.821], [6.142, 5.118, 10.846], [7.108, 8.424, 6.4], [5.921, 3.677, 18.039], [5.492, 5.781, 6.034], [1.964, 9.177, 6.271], [5.033, 9.249, 8.982], [2.534, 8.892, 18.182], [1.657, 3.068, 8.036], [7.347, 8.009, 7.96], [0.858, 1.697, 13.218], [6.302, 7.647, 10.456], [6.373, 9.893, 6.241], [5.458, 6.68, 12.747], [1.074, 2.978, 12.211], [0.694, 6.102, 14.223], [0.985, 2.749, 5.022], [1.237, 5.369, 5.149], [1.573, 6.419, 12.946], [6.233, 7.219, 5.768], [6.572, 4.59, 5.708], [0.334, 4.105, 5.719], [7.522, 9.792, 9.878], [7.695, 6.397, 20.105], [2.439, 7.789, 22.013], [0.676, 2.856, 23.828], [4.188, 6.675, 22.3], [5.934, 5.269, 21.814], [0.673, 6.403, 20.112], [5.956, 1.164, 18.153], [7.692, 0.049, 23.765], [5.999, 5.008, 19.685], [4.184, 2.86, 23.826], [0.683, 0.047, 23.771], [4.182, 1.424, 22.302], [2.507, 1.064, 18.131], [0.688, 6.672, 22.306], [9.394, -0.112, 19.759], [7.68, 2.858, 23.824], [8.11, 2.381, 16.239], [10.017, 1.94, 14.052], [9.619, 3.747, 17.969], [9.451, 1.198, 18.301], [9.43, 4.008, 23.401], [6.932, 9.765, 15.734], [4.277, 2.481, 18.412], [2.426, 0.012, 21.816], [9.444, 5.087, 19.668], [0.493, 9.21, 19.648], [5.909, -0.189, 19.644], [2.43, 4.007, 23.401], [2.411, 4.977, 19.782], [5.932, 2.54, 22.006], [7.668, 2.426, 18.275], [4.181, 5.299, 23.768], [0.678, 1.422, 22.299], [4.194, 8.108, 23.828], [5.118, 8.911, 15.892], [4.238, 3.87, 19.919], [5.933, 4.009, 23.395], [7.688, 8.108, 23.826], [5.939, 7.792, 22.005], [0.692, 2.446, 18.533], [0.854, 2.246, 16.496], [9.431, 5.268, 21.82], [2.439, 10.216, 19.704], [6.06, 1.818, 14.381], [9.441, 9.26, 23.397], [9.442, 7.79, 22.013], [4.188, 1.163, 20.084], [0.656, 3.876, 19.994], [7.758, 3.864, 19.76], [0.693, 8.105, 23.834], [3.795, 2.696, 16.175], [2.289, 0.81, 16.071], [4.084, 7.622, 18.538], [7.683, 1.424, 22.295], [5.941, 9.257, 23.396], [7.616, 1.159, 20.148], [5.844, 6.37, 18.187], [5.936, 0.015, 21.814], [7.679, 5.301, 23.773], [7.688, 6.675, 22.3], [4.185, 0.049, 23.77], [2.429, 2.536, 22.016], [9.437, 0.015, 21.81], [2.424, 5.264, 21.818], [0.771, 1.16, 20.168], [9.759, 5.277, 13.871], [4.137, 6.382, 20.185], [4.238, 9.128, 20.011], [0.682, 5.297, 23.778], [2.44, 9.258, 23.402], [10.288, 0.881, 9.53], [9.43, 2.542, 22.008], [2.482, 6.219, 18.169], [0.715, 7.643, 18.184], [7.64, 7.616, 17.882], [4.379, 2.607, 14.036], [3.209, 7.127, 11.759], [3.962, -0.079, 15.435], [3.204, 5.083, 16.385], [5.574, 8.969, 17.866], [7.756, 9.204, 19.381], [3.929, 7.337, 16.411], [7.982, 0.719, 14.758], [9.202, 0.225, 10.781], [3.131, 1.5, 11.604], [9.341, 6.34, 18.042], [6.224, 7.28, 15.171], [9.357, 9.541, 14.29], [7.163, 5.09, 14.146], [9.914, 3.547, 15.729], [1.047, 9.827, 15.775], [7.629, 2.311, 10.203], [4.597, 5.024, 14.61], [2.47, 3.662, 18.173]]}, "run_times": ["melt and quench of 2 cells with the learned potential PET-MAD, 64 runs (166 atoms): 2,122 to 6,489 s each on 4 vCPUs (AMD EPYC, Intel Xeon).", "r²SCAN relaxation, 128 runs (166 atoms): 437 to 18,633 s each on 16 vCPUs (AMD EPYC, Intel Xeon).", "HSE06 single point, 4 runs (166 atoms): 492 to 839 s each on 16 vCPUs (AMD EPYC)."]}